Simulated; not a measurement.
{"formula": "CuZn2AlSe4", "space_group": "I-42m", "property": "doping limits", "method": {"name": "r²SCAN supercells of the charged native defects, at one k-point, corrected for their size, and set against HSE06's band edges", "program": "VASP 6.6.1, with our DFT code for the band edges and the permittivity, and pydefect 0.10.1 for the correction", "known_error": "Where two crystals' limits differed by 0.75 eV or more, the one with the lower value had reached the higher measured carrier density in 26 of 26 p-type pairs, mostly against three oxides, and 36 of 47 n-type ones, and in wide gaps the limits can be too hopeful by 0.7 eV or more."}, "notes": ["A limit is the Fermi level at which the first of these native defects costs nothing, and says nothing of whether a dopant dissolves or is shallow.", "The remaining notes are on the crystal's structure and ground state.", "r²SCAN puts Cu's and Ag's filled d levels too high, so such a compound's gap is typically 0.6 to 1.1 eV too narrow, and can close."], "structure": {"cell": {"a": 5.633, "c": 11.182}, "sites": [["Cu", "2a", 0, 0, 0], ["Zn", "4d", 0, 0.5, 0.25], ["Al", "2b", 0, 0, 0.5], ["Se", "8i", 0.2485, 0.2485, 0.3781]], "relaxed_in": "r²SCAN", "starting_structure": "a calculated one, made by putting other elements into a structure from the Materials Project or the Crystallography Open Database and relaxing it with the learned potential PET-OMat"}, "values": {"host_band_gap_eV": 2.24, "p_type_limit_above_valence_band_eV": 0.3, "n_type_limit_below_conduction_band_eV": 0.89, "growth_for_these_limits": "the best for each doping"}, "ground_state": {"method": "r²SCAN", "program": "our DFT code", "energy_above_hull_meV_per_atom": 0, "magnetic_order": "none"}, "notes_on_the_results": {"notes": ["The limits are from vacancies of Cu, Zn, Al and Se; interstitial Cu, Zn, Al and Se; the antisites Se on Cu, Se on Zn, Se on Al, Cu on Se, Zn on Se, Zn on Cu, Al on Se, Al on Cu, Al on Zn, Cu on Zn, Cu on Al and Zn on Al. Net charges are in brackets, with any spin. With its electrons paired, each is taken at its usual charges, or, if it has none, at growing charges of both signs, up to one that is too great for it, and beyond 4 only as far as its ions' full charges lead. Unpaired electrons are tried where one of those states has a level for them. A listed state needn't be the defect's stable one anywhere in the gap, and at a high charge may include carriers that the host traps beside it. The supercell has 48 atoms, and its images lie 10.5 Å apart. There, at one mean-value k-point, away from Γ, VASP relaxed 80 defect structures with PBEsol, and then, with r²SCAN, each defect's best at each charge that it held. A relaxation stops, often at its first step in the second functional, once it is predicted to gain under 4 meV more in the first or 8 meV in the second, and that gain is counted. One that runs out of steps may have up to 50 meV left. The size correction (after Kumagai and Oba) uses a static permittivity of 9.3.", "Aligned by the mean electrostatic potential, HSE06's valence-band top lies 0.62 eV below r²SCAN's, and its conduction-band bottom 0.15 eV above r²SCAN's, whose gap is 1.47 eV with the supercell's settings. The chemical potentials are bounded by the crystal's competing phases, calculated in our DFT code with r²SCAN at 0 K. Any lower form of its own formula is ignored.", "p-type limit: 0.30 eV, counted from the valence-band top into the gap. With the Fermi level there, Zn on Cu (+) costs nothing. This is in the growth that favours p-type doping most, with chemical potentials, counted from the elements at 0 K, of −0.36 eV for Cu, −1.64 eV for Zn, −2.53 eV for Al and −0.06 eV for Se, in equilibrium with solid ZnSe from the Materials Project, solid Cu₂AlSe₃ from OQMD and solid ZnAl₂Se₄ from the Materials Project. The limit depends on how stable solid Cu₂AlSe₃ really is, for which only a predicted structure was used.", "In that growth, with the Fermi level at the valence-band top, the formation energies, in the order in which the donors would pin it, are −0.30 eV for Zn on Cu (+), −0.29 eV for Al on Zn (+), 0.11 eV for Al on Cu (2+), 1.42 eV for Se on Zn (2+), 0.73 eV for interstitial Cu (+), 2.26 eV for interstitial Al (3+), 1.52 eV for interstitial Zn (2+), 2.37 eV for Se on Cu (3+), 2.07 eV for the Se vacancy (2+), 1.18 eV for Se on Al (+), 1.34 eV for Se on Zn (+, spin 1/2), 1.42 eV for Se on Cu (+), 3.68 eV for interstitial Al (2+, spin 1/2), 5.59 eV for Al on Se (3+), 3.84 eV for Zn on Se (2+), 2.19 eV for Al on Cu (+, spin 1/2), 5.50 eV for Al on Se (2+, spin 1/2), 3.25 eV for Cu on Se (+), 3.28 eV for interstitial Zn (+, spin 1/2), 3.63 eV for the Se vacancy (+, spin 1/2), 4.59 eV for Zn on Se (+, spin 1/2) and 5.97 eV for Al on Se (+). Where a defect costs more at a greater charge, by these energies it never takes that charge with the Fermi level in the gap. Zn on Cu (+) has 4 Se at 2.46 Å, where Cu had 4 Se at 2.42 Å.", "n-type limit: 0.89 eV, counted from the conduction-band bottom into the gap. With the Fermi level there, the Cu vacancy (−) and Cu on Zn (−) cost nothing. This is in the growth that favours n-type doping most, with chemical potentials, counted from the elements at 0 K, of 0.00 eV for Cu, −0.95 eV for Zn, −1.51 eV for Al and −0.75 eV for Se, in equilibrium with elemental Cu and solid ZnSe from the Materials Project.", "In that growth, with the Fermi level at the conduction-band bottom, the formation energies, in the order in which the acceptors would pin it, are −0.89 eV for the Cu vacancy (−), −0.89 eV for Cu on Zn (−), −0.80 eV for Zn on Al (−), −1.05 eV for the Zn vacancy (2−), −0.90 eV for Cu on Al (2−), −0.21 eV for Cu on Al (−, spin 1/2), −0.29 eV for the Al vacancy (3−), 0.24 eV for the Al vacancy (2−, spin 1/2), 0.73 eV for the Zn vacancy (−, spin 1/2), 3.51 eV for the Se vacancy (3−, spin 1/2), 2.37 eV for the Se vacancy (2−), 4.38 eV for Cu on Se (3−), 3.34 eV for interstitial Se (2−), 5.68 eV for Zn on Se (3−, spin 1/2), 3.81 eV for Cu on Se (2−, spin 1/2), 7.83 eV for Zn on Se (4−), 5.94 eV for Al on Se (3−), 4.29 eV for Zn on Se (2−), 5.04 eV for Al on Se (2−, spin 1/2), 2.73 eV for the Se vacancy (−, spin 1/2), 3.13 eV for Cu on Se (−), 3.45 eV for interstitial Se (−, spin 1/2), 4.07 eV for Zn on Se (−, spin 1/2) and 4.83 eV for Al on Se (−, spin 1). Where a defect costs more at a greater charge, by these energies it never takes that charge with the Fermi level in the gap. Around the Cu vacancy (−), its 4 nearest Se (at first 2.42 Å away) move about 0.1 Å inwards.", "Se on Cu (2+), Se on Zn (4+), Se on Zn (3+), Se on Al (3+), Se on Al (2+), Cu on Se (3+), Cu on Se (2+), Zn on Se (4+), Zn on Se (3+), Al on Se (5+) and Al on Se (4+) are left out, since each doesn't hold that charge here, and takes electrons from the valence band or from distant atoms. Whether a defect holds a charge was tested only in PBEsol or r²SCAN, so a state that is left out might be held with the Fermi level between r²SCAN's band edge and HSE06's. The p-type limit lies beyond r²SCAN's own band edge, so such a state could pin the Fermi level sooner. A hole or an electron in a wide orbital that is made of a band's own states is taken to move with that band's edge from r²SCAN to HSE06. The formation energies above include that change, which is 0.62 eV for the Zn vacancy (−, spin 1/2) and 0.30 eV for Zn on Se (4−)."]}, "run_times": {"this_property": ["Our DFT code, r²SCAN single point (8 atoms, 75 k-points): 11 s on 4 vCPUs (AMD EPYC).", "Our DFT code, HSE06 single point (8 atoms, 75 k-points): 30 s on 16 vCPUs (AMD EPYC).", "Our DFT code, r²SCAN single point with band energies (8 atoms, 5×5×5 k-mesh, bands at 4 k-points): 12 s on 4 vCPUs (AMD EPYC).", "Our DFT code, r²SCAN DFPT Γ-point phonons, permittivity and Born charges with their ground state (8 atoms, 147 k-points, further k-points of its own for the field's response): 46 s on 16 vCPUs (AMD EPYC).", "pydefect, finite-size charge corrections, 128 runs: 2 to 3 s each on 4 vCPUs (AMD EPYC), summing to 4.5 min.", "Its runs, timed or not, include those on the perfect crystal, and any on an element, but not those behind its hull of competing phases."]}}